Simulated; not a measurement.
{"formula": "K3Fe2Se4", "space_group": "Pnma", "property": "Bader charges", "method": {"name": "r²SCAN+rVV10, with Bader's analysis of the density", "program": "our DFT code", "known_error": "In our tests on over 100 crystals, our DFT code's and VASP's mean charges of an element differed by 0.01 e in the median, and by about 0.3 e at most, in perchlorates, where our DFT code's match a calculation with all the electrons."}, "notes": ["Sites are numbered by element in the order of the structure's list, and are given only where an element's atoms differ by 0.05 e or more.", "A Bader charge is not an oxidation state: in a salt it's usually smaller, and in an alloy it also counts how the atoms share the space.", "Our own script averages the atoms' charges, and gives any maximum of the density on a bond between two like atoms of a non-metal or metalloid to those atoms.", "The remaining notes are on the crystal's structure and ground state.", "Without a U, the gap in r²SCAN+rVV10 of a compound with moments on an open d shell can be several times too narrow.", "r²SCAN+rVV10 can choose the wrong magnetic order, or give one to a crystal that really has none."], "values": {"mean_charges_e": {"K": 0.8, "Fe": 0.96, "Se": -1.08}, "charges_of_unlike_sites_e": {"Se1": -1.11, "Se2": -1.02, "Se3": -1.09}, "mean_basin_volumes_Å3": {"K": 21.5, "Fe": 13.3, "Se": 38.9}}, "structure": {"cell": {"a": 7.434, "b": 11.078, "c": 11.983}, "sites": [["K", "4c", 0.0848, 0.25, 0.2359], ["K", "8d", 0.0703, 0.0703, 0.8654], ["Fe", "8d", 0.0468, 0.1296, 0.5295], ["Se", "4c", 0.3037, 0.25, 0.4654], ["Se", "4c", 0.4025, 0.25, 0.8291], ["Se", "8d", 0.1573, 0.557, 0.6121]], "relaxed_in": "r²SCAN+rVV10", "starting_structure": "a measured one from the Crystallography Open Database"}, "ground_state": {"method": "r²SCAN+rVV10", "program": "our DFT code", "energy_above_hull_meV_per_atom": 0, "magnetic_order": "antiferromagnetic"}, "run_times": {"this_property": ["Our DFT code, r²SCAN+rVV10 single point with Bader charges (36 atoms, 54 k-points, spin-polarised): 5.0 min on 16 vCPUs (AMD EPYC)."]}}